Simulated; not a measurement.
{"formula": "La3Rh7As4", "space_group": "C2/m", "property": "electric field gradients and quadrupole couplings", "method": {"name": "r²SCAN", "program": "dft", "known_error": "In our tests on 74 crystals, 83 quadrupole couplings of various elements lay typically 10% from the measured ones, and within 25% four times in five, though small ones can be far off."}, "notes": ["The gradients are for atoms at rest. Vzz is the tensor's principal value of largest size. A coupling is the size of eQVzz/h, for the isotope's tabulated quadrupole moment Q (Stone, IAEA, INDC(NDS)-0833, 2021). A site's number counts its element's sites in the structure's order."], "caution": "Some of these results are doubtful; see the notes after them.", "structure": {"cell": {"a": 15.747, "b": 4.122, "c": 9.624, "beta": 125.79}, "sites": [["La", "2a", 0, 0, 0], ["La", "4i", 0.3327, 0, 0.3385], ["Rh", "2c", 0, 0, 0.5], ["Rh", "4i", 0.1684, 0, 0.4231], ["Rh", "4i", 0.3011, 0, 0.958], ["Rh", "4i", 0.494, 0, 0.7287], ["As", "4i", 0.1107, 0, 0.8321], ["As", "4i", 0.3342, 0, 0.7226]], "relaxed_in": "r²SCAN", "starting_structure": "a calculated one from the Alexandria database"}, "values": {"sites": {"La1": {"Vzz_1e21_V_per_m2": -13.1, "asymmetry": 0.06, "isotope": "139La", "quadrupole_coupling_size_MHz": 65.1, "highest_NQR_line_MHz": 14.0}, "La2": {"Vzz_1e21_V_per_m2": 4.31, "asymmetry": 0.81, "isotope": "139La", "quadrupole_coupling_size_MHz": 21.4, "highest_NQR_line_MHz": 4.27}, "Rh1": {"Vzz_1e21_V_per_m2": -9.07, "asymmetry": 0.48}, "Rh2": {"Vzz_1e21_V_per_m2": 3.25, "asymmetry": 0.49}, "Rh3": {"Vzz_1e21_V_per_m2": -2.63, "asymmetry": 0.16}, "Rh4": {"Vzz_1e21_V_per_m2": -4.41, "asymmetry": 0.31}, "As1": {"Vzz_1e21_V_per_m2": -4.02, "asymmetry": 0.23, "Vzz_axis": "at 54° to its shortest bond (to Rh)", "isotope": "75As", "quadrupole_coupling_size_MHz": 30.2, "highest_NQR_line_MHz": 15.3}, "As2": {"Vzz_1e21_V_per_m2": 1.63, "asymmetry": 0.97, "isotope": "75As", "quadrupole_coupling_size_MHz": 12.2, "highest_NQR_line_MHz": 7.01}}}, "ground_state": {"method": "r²SCAN", "program": "dft", "energy_above_hull_meV_per_atom": 54, "magnetic_order": "none"}, "notes_on_the_results": {"notes": ["By Löwdin's projections, As1's p orbital along the axis of Vzz holds 1.19 electrons, and the two across it 1.18 each on average; As2's p orbital along the axis of Vzz holds 1.16 electrons, and the two across it 1.19 each on average. These counts move charge from anions to cations, so they compare only between sites with like neighbours, and to about 0.03 electron. In our tests an imbalance of under 0.2 electron followed the gradient poorly.", "At La1, La2, Rh1, Rh2, Rh3 and Rh4, a coarser mesh of k-points may change the gradient by up to a quarter, or by 0.04 × 10²¹ V/m² where it is small.", "Where the asymmetry is near 1, Vzz's sign and axis say little."]}, "run_times": {"this_property": ["r²SCAN single point with electric field gradients, 2 runs (14 atoms): 24 s (375 k-points) and 42 s (768 k-points) on 16 vCPUs (AMD EPYC).", "r²SCAN single point (14 atoms, 375 k-points): 26 s on 16 vCPUs (AMD EPYC).", "Together these used 25 vCPU-minutes."]}}